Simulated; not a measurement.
{"formula": "SrCuPuS3", "space_group": "Cmcm", "property": "orbital make-up of the electronic states", "method": {"name": "r²SCAN, with Löwdin's projections of the states", "program": "our DFT code", "known_error": "In our tests on 61 crystals, our DFT code and VASP agreed within 0.05 eV on a centre and 1 point on a share nine times in ten, but another choice of orbitals often changes a share by 10 to 60% of itself, and typically moves a centre by 0.1 eV, or by 0.3 for an early metal's d and 0.7 for a metal's p."}, "notes": ["Our DFT code projects the states on free atoms' orbitals, made orthogonal by Löwdin's method, and our own script averages over energy, so counts and shares are approximate.", "A shell's centre is the mean energy of the middle 80% of its filled states, over all its element's atoms, and its marks are the means around their 10% and 90% points. Its count includes its share of the bonds, so a formally empty shell has one too.", "Energies are from the valence-band top, and states are counted down to −12 eV, or −17 for Pu 6d and S 3p. A shell may have gaps between its marks, so its centre is a mean and needn't be a level. Weight in a distant band can pull a mark far out, and the centre too.", "In reality the 5f states of Pu are much changed by spin–orbit coupling and by correlation, which are left out, so their figures are only a rough guide.", "The shares of the highest filled and the lowest empty state are means over any states that are degenerate with them. Those within 0.3 eV can differ, since a flatter band nearby can outweigh that state.", "The rest of the states lies in shells that aren't named, such as most elements' outer s, or in no orbital, as between the atoms. Most metals' empty p shells aren't projected on, so their neighbours' counts and shares take in part of that weight.", "The empty d shell of Sr is projected on for the shares, and not for the counts.", "The d shells of Sr and Pu are wide enough to take in part of the neighbours' states, so their weight in the filled states can be too high.", "The remaining notes are on the crystal's structure and ground state.", "A partly filled 5f shell has several states in r²SCAN, and a calculation can end in one that is up to 0.1 eV per atom above the lowest, with another gap and another ranking of the magnetic orders.", "r²SCAN puts the filled 5f levels of plutonium too high and the empty ones too low, so the real gap may be much wider than r²SCAN's.", "r²SCAN can choose the wrong magnetic order, or give one to a crystal that really has none."], "caution": "The crystal's structure or ground state is in some doubt; see the notes after the results.", "structure": {"cell": {"a": 3.984, "b": 12.991, "c": 10.497}, "sites": [["Sr", "4c", 0, 0.251, 0.25], ["Cu", "4c", 0, 0.5277, 0.25], ["Pu", "4a", 0, 0, 0], ["S", "4c", 0, 0.9239, 0.25], ["S", "8f", 0, 0.3628, 0.5759]], "relaxed_in": "r²SCAN", "starting_structure": "a calculated one from the Alexandria database"}, "values": {"filled_shells": {"Cu 3d": {"electrons_per_atom": 9.7, "centre_eV": -2.73, "lower_mark_eV": -4.3, "upper_mark_eV": -1.6}, "Pu 6d": {"electrons_per_atom": 2.2, "centre_eV": null, "lower_mark_eV": null, "upper_mark_eV": -1.9}, "Pu 5f": {"electrons_per_atom": 5.4, "centre_eV": -0.88, "lower_mark_eV": -2.4, "upper_mark_eV": -0.3}, "S 3p": {"electrons_per_atom": 4.9, "centre_eV": -3.67, "lower_mark_eV": -5.2, "upper_mark_eV": -1.7}}, "shares_within_0.3_eV_of_the_valence_band_top_percent": {"Pu 5f": 75, "S 3p": 16, "Cu 3d": 6, "Pu 6d": 1, "Sr 4d": 1, "the rest": 1}, "shares_within_0.3_eV_of_the_conduction_band_bottom_percent": {"Pu 5f": 83, "S 3p": 6, "Pu 6d": 4, "Sr 4d": 3, "Cu 3d": 2, "the rest": 2}, "shares_of_the_highest_filled_state_percent": {"Pu 5f": 45, "S 3p": 39, "Cu 3d": 12, "Sr 4d": 2, "the rest": 2}, "shares_of_the_lowest_empty_state_percent": {"Pu 5f": 85, "S 3p": 5, "Sr 4d": 3, "Cu 3d": 3, "Pu 6d": 1, "the rest": 3}, "other_spins_edge_below_the_valence_band_top_eV": 1.11, "other_spins_edge_above_the_conduction_band_bottom_eV": 0.62, "top_and_bottom_have_opposite_spins": false}, "ground_state": {"method": "r²SCAN", "program": "our DFT code", "energy_above_hull_meV_per_atom": 0, "magnetic_order": "ferromagnetic", "kind_of_order_is_decided_in_this_method": false}, "notes_on_the_results": {"notes": ["Part of Pu 6d lies far down, among the s bands, which pull its lower mark down to −13.4 eV, and can pull its centre too, which comes out at −5.55 eV, so neither is given as a value.", "The remaining notes are on the crystal's structure and ground state.", "The ground state's moments on plutonium are the spins alone, without the orbital moments that spin–orbit coupling brings. The real moments on plutonium, and their order, may be quite different, or they may vanish.", "The magnetic order is undecided, since the lowest states are too close to rank with confidence.", "The gap depends on the order: in r²SCAN and on the same k-points, another state, with opposed spins and no net moment, has a gap that is 0.05 eV wider."]}, "run_times": {"this_property": ["Our DFT code, r²SCAN single point with density of states, 2 runs (12 atoms, 192 k-points, 1,350-point k-mesh for the density of states, spin-polarised): 60 s to 3.2 min each on 16 vCPUs.", "Of these, the runs added for the analysis of the shells (methods run: r²SCAN) used 52 vCPU-minutes.", "Of these, the runs added for the analysis of the band edges (methods run: r²SCAN) used 16 vCPU-minutes.", "A calculation may also rest on runs that weren't added for it."]}}